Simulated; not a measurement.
{"property": "adsorption energy", "adsorbate": "Si3H8", "adsorbate_name": "trisilane", "adsorbate_formula": "H8Si3", "surface": "α-cristobalite SiO₂(101) with 4.9 single silanols per nm²", "series": ["Adsorption of the silanes on α-cristobalite SiO₂(101) with 4.9 single silanols per nm², changing the number of Si", "Adsorption of Si3H8 on the metals, nitrides and oxides that meet in selective deposition, changing the surface"], "definition": "The energy of the slab with one adsorbate, less those of the relaxed clean slab and the free adsorbate, so that a negative one means binding. It has no zero-point, thermal or spin–orbit term.", "method": "Plane-wave PAW DFT, with a dipole correction and Gaussian smearing of 0.01 eV, extrapolated to none. r²SCAN+rVV10 relaxed the slabs at a cutoff of 570 eV with the Γ point. rev-vdW-DF2, RPBE-D3, HSE06-D3 and ωB97M-V are self-consistent single points on those structures, at 510 eV (570 for ωB97M-V). D3 is the dftd3 library's, with zero damping for RPBE and Becke–Johnson damping for HSE06. The free adsorbate is in a box, at Γ, relaxed from a conformer that the learned potential OrbMol chose. The DFT code's cutoffs are the middle of a smooth edge, and its single points have its search for lower electronic states. The slab's runs have no spin, and that with the adsorbate was tested for a magnetic state.", "slab": "The slab was cut from the bulk crystal, with two sheets of tetrahedra. Its lowest layers are held at the bulk's places, and their cut bonds are capped with H. Its top was annealed with the learned potential PET-MAD-S 1.6, and r²SCAN+rVV10 then chose among several forms. Its cell has 64 O, 32 Si and 16 H, and one adsorbate on one side, which is 0.61 per nm².", "search": "The learned potential PET-MAD with D3 proposed poses from 80 starts and 48 further moves. DFT took a few steps in 10 trials, and went on to relax 4. The search was for the whole molecule, and didn't look for its reactions, whose products may lie much lower. Starts were put in contact, so a barrier may lie between the gas and a structure here.", "known_errors": "Against 14 measured energies of small molecules on hydroxylated silica, r²SCAN+rVV10 failed our check. It missed them by 0.51 eV on average (95% of their mean), mostly binding too strongly, and changes between like cases by 0.30 eV (326%). The other methods' errors in the energies were 83% in rev-vdW-DF2, 78% in RPBE-D3, 101% in HSE06-D3 and 93% in ωB97M-V. All but one of those cases set a powder against the best site of a small patch of glass, which has deep hollows and strained Si. They leave out additions across a Si–O bond, by a rule made after the first results. On quartz, the one crystal, r²SCAN+rVV10's error was 5%. None of those adsorbates had Si. In 76 adsorptions of molecules on silicon and, less often, its oxide and nitride, mostly weak ones, the mean differences from our values corrected to CCSD(T) were 8% (0.05 eV) for r²SCAN+rVV10, 10% for rev-vdW-DF2, 12% for ωB97M-V, 15% for RPBE-D3 and 17% for HSE06-D3. In 70 random cases, two searches that were at least as thorough as this one differed by over 0.05 eV in five (by up to 1.2 eV, or about 50%), and in a sixth only one of them found a minimum with the molecule whole. So a lower structure is missed in a few per cent or more. In 25 cases, 1.3 to 2 times the area moved the energy by 0.02 eV on average (1%), and 0.19 at most. In 27 cases on nine crystalline faces, a slab half as thick again moved it by 0.01 eV on average (1%) and 0.08 at most, but on rutile TiO₂(110) the thickness moved it by up to 0.3 eV (12%).", "adsorption_energy_eV": {"r²SCAN+rVV10": -0.48, "rev-vdW-DF2": -0.43, "RPBE-D3": -0.41, "HSE06-D3": -0.61, "ωB97M-V": -0.54}, "agreement": "The 5 functionals agree on the sign. They span 0.20 eV, or 42% of r²SCAN+rVV10's value.", "in_r²SCAN+rVV10": {"geometry": {"about": "A bond here is a distance within 0.4 Å of the sum of two covalent radii, or 0.3 Å with H.", "binding": "No atom of it is within bonding distance of the surface, and it has no ordinary hydrogen bond.", "pair_that_comes_nearest_to_a_bond_ang": {"adsorbate H to surface Si": 3.08}, "height_of_its_lowest_Si_over_the_outermost_O_ang": 1.74, "largest_move_in_the_slab_but_for_H_ang": {"O": 0.09}, "shortest_distance_to_its_periodic_images_ang": 7.74}, "parts_of_the_energy_eV": {"straining_the_slab": 0.01, "straining_the_adsorbate": 0.02, "joining_the_two_in_those_shapes": -0.51}, "rVV10's_term_within_the_whole_eV": -0.31, "bader_charges_e": {"warning": "Some basins in these runs were ill defined or lay off the nuclei, so these charges are less sure than usual.", "net_on_the_adsorbate's_atoms": 0.02}, "dipole_of_the_free_adsorbate_debye": 0.09, "shift_of_the_vacuum_level_on_adsorption_eV": 0.02, "structure": {"about": "In Å, from the slab's nearest atom, with z along the outward normal.", "cell_ang": [[12.857, 0.0, 0.0], [-2.052, 12.692, 0.0], [0.0, 0.0, 29.0]], "adsorbate": ["Si -0.47 -3.17 1.84", "H 0.00 -2.67 3.17", "H 0.28 -2.41 0.81", "Si -2.75 -2.69 1.70", "H -3.52 -3.60 2.60", "H -3.00 -1.29 2.14", "H -3.28 -2.84 0.33", "Si 0.12 -5.43 1.71", "H 1.49 -5.63 2.26", "H 0.10 -5.93 0.31", "H -0.83 -6.26 2.51"], "nearest_atoms_of_the_slab": ["H 0.00 0.00 0.00", "O -0.32 -7.62 -1.82", "O -4.06 -4.45 -1.81", "H -2.59 -6.80 0.20", "O -1.46 -4.28 -1.39", "O -0.27 -1.95 -1.99", "O 2.87 -3.11 -0.34", "O -0.90 0.07 -0.36", "O -5.19 -1.13 -1.37", "Si -2.72 -5.29 -1.46", "O -2.66 -0.97 -2.07", "O 1.07 -4.13 -2.04", "O 2.27 -7.47 -1.37", "O -3.04 -5.98 -0.01", "H 2.75 -0.53 0.15", "H -6.34 -3.67 0.18", "Si 1.00 -8.47 -1.46", "O 0.65 -9.19 -0.04", "Si -0.39 -3.52 -2.33", "Si -1.12 -0.58 -1.83", "O 2.32 0.32 -0.04", "O -6.80 -2.85 -0.04", "H 3.78 -3.15 -0.02", "Si -6.45 -2.13 -1.46", "Si -4.13 -0.36 -2.32", "Si 2.62 -3.76 -1.82"]}}, "orbital_levels_from_the_vacuum_eV": {"about": "A thin slab's edges differ from a thick crystal's, and may be those of either face. An empty level within 1.2 eV of the vacuum is left out.", "r²SCAN+rVV10": {"clean_slab_over_the_whole_zone": {"highest_filled": -8.31, "lowest_empty": -1.59}, "free_adsorbate": {"highest_filled": -7.18}, "with_the_adsorbate_on_the_mesh": {"highest_filled": -7.2, "lowest_empty": -1.57, "shares_of_those_on_the_adsorbate": [0.99, 0.08]}}, "HSE06": {"clean_slab_over_the_whole_zone": {"highest_filled": -9.17, "lowest_empty": -1.4}, "free_adsorbate": {"highest_filled": -7.64}, "with_the_adsorbate_on_the_mesh": {"highest_filled": -7.62, "lowest_empty": -1.38, "shares_of_those_on_the_adsorbate": [0.99, 0.12]}}}, "runs_below": "They are those on the slab with its adsorbate, and any that ran out of memory. The references' had like inputs, and are left out with their warnings. The first steps were stopped after six on purpose, which the DFT code can call a failure.", "run_times": ["search for poses with the learned potential PET-MAD-S 1.6.0 and D3 (123 atoms): 2,256 s on 16 vCPUs (AMD EPYC).", "r²SCAN+rVV10 first steps from several poses in the DFT code, 3 runs (123 atoms): 109 to 362 s each on 8 vCPUs (AMD EPYC).", "r²SCAN+rVV10 relaxation, 4 runs (123 atoms): 36 to 146 s each on 8 vCPUs (AMD EPYC, Intel Xeon).", "r²SCAN+rVV10 single point, 2 runs (123 atoms): 120 to 205 s each on 8 vCPUs (AMD EPYC).", "rev-vdW-DF2 and RPBE single points (123 atoms): 44 s on 8 vCPUs (Intel Xeon).", "HSE06 single point (123 atoms): 15 s on one H200.", "ωB97M-V single point (123 atoms): 19 s on one H200."]}